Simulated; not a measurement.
{"formula": "MgGe0.25Si0.75As2", "space_group": "I-42d", "property": "random alloy", "of": {"alloy": "MgGe1-xSixAs2", "x": 0.75}, "method": {"name": "r²SCAN on a special quasirandom cell of 96 atoms, at 0 K and without the entropy of mixing; the gap is HSE06's without spin–orbit coupling, self-consistent on one k-point, plus what a dense mesh adds in the end members, and with degenerate band edges averaged", "program": "The DFT code, and icet 4.0 for the arrangement", "known_error": "In our tests on 14 alloys of tetrahedral semiconductors, the gap (with spin–orbit coupling, where that was calculated) was on average 0.2 eV narrower than the measured one (mostly at low temperature); outside the nitrides the bowing was on average 0.1 eV off, and usually too small; and six alloys' interaction parameters lay on average 0.03 eV from those fitted to phase diagrams, usually above."}, "notes": ["The gap with spin–orbit coupling is HSE06's, less the 0.04 eV that the coupling takes from the end members' gaps in r²SCAN, in proportion.", "The distances are means over each shared site's 4 nearest atoms."], "values": {"band_gap_eV": 1.83, "band_gap_with_spin_orbit_eV": 1.79, "gap_type": "direct", "valence_top_at": "Γ", "conduction_bottom_at": "Γ", "bowing_at_this_x_eV": 0.01, "end_members_gaps_in_this_structure_eV": {"MgGeAs2": 1.51, "MgSiAs2": 1.81}, "mixing_energy_meV_per_atom": 0.4, "interaction_parameter_eV_per_shared_site": 0.009, "formation_energy_eV_per_atom": -0.405, "density_g_per_cm3": 3.74, "volume_Å3_per_atom": 23.7, "volume_above_vegards_law_percent": 0.0, "mean_nearest_neighbour_distances_Å": {"Ge–As": 2.43, "Si–As": 2.36}}, "structure": {"cell": {"a": 5.928, "c": 10.792}, "sites": [["Mg", "4a", 0, 0, 0], [{"Ge": 0.25, "Si": 0.75}, "4b", 0, 0, 0.5], ["As", "8d", 0.2838, 0.25, 0.125]], "relaxed_in": "r²SCAN", "starting_structure": "one between the relaxed MgGeAs2 and MgSiAs2, both begun in the structure of MgGeAs2, which is a calculated one from the Materials Project"}, "ground_state": {"method": "r²SCAN", "program": "dft", "energy_above_hull_meV_per_atom": 2}, "notes_on_the_results": {"notes": ["Two conduction states at Γ cross in this series. One is zinc blende's s-like state, which is the lower of the two in MgGeAs2. The cations' order folds the other to Γ from zinc blende's zone boundary, and it's the lower in MgSiAs2, whose least gap needn't be at Γ. This cell's edge is the folded one, by an unfolding of its semilocal levels onto zinc blende, with the shift that HSE06 gives them in the end members. So its gap at Γ is direct only by folding, and probably absorbs light weakly. The bowing is taken between the end members' HSE06 gaps to that same state, which are 1.90 eV in MgGeAs2 and 1.81 in MgSiAs2.", "The structure is the supercell's average, in MgGeAs2's symmetry, and the atoms lie up to 0.09 Å from its sites. A learned potential took the relaxation's first steps, and DFT finished it.", "The formation energy is relative to hcp Mg, diamond Ge, diamond Si and black As (not its usual form)."]}, "run_times": {"this_property": ["r²SCAN single point, 2 runs (8 atoms): 14 s (200 k-points) and 26 s (75 k-points, spin-polarised) on 4 vCPUs (Intel Xeon Platinum 8488C).", "r²SCAN relaxation (8 atoms, 75 k-points, 5 steps): 11 s on 4 vCPUs (Intel Xeon 6975P-C).", "r²SCAN single point with band energies, 2 runs (8 atoms, 75 k-points): 7 s (bands at 14 k-points) and 12 s (bands at 49 k-points) on 4 vCPUs (Intel Xeon 6975P-C).", "The learned potential PET-MAD, first guess at the structure, which DFT may not use (8 atoms): 13 s on 4 vCPUs (AMD EPYC).", "r²SCAN single point, 4 runs (8 atoms): from 9 s (75 k-points, spin-polarised) to 11 s (96 k-points) on 4 vCPUs (AMD EPYC), summing to 40 s.", "r²SCAN relaxation (8 atoms, 75 k-points, 5 steps): 10 s on 4 vCPUs (AMD EPYC).", "r²SCAN relaxation (96 atoms, 2×2×2 k-mesh, 4 steps): 99 s on 16 vCPUs (AMD EPYC).", "r²SCAN single point with band energies, 4 runs (8 atoms): from 7 s (12 k-points, bands at 5 k-points) to 10 s (75 k-points, bands at 38 k-points) on 4 vCPUs (AMD EPYC), summing to 32 s.", "r²SCAN single point with band energies (96 atoms, 1 k-point, bands at 1 k-point): 21 s on 16 vCPUs (AMD EPYC).", "The learned potential PET-MAD, relaxations of the shaken end members, with the choice of their supercell (96 atoms): 54 s on 4 vCPUs (AMD EPYC).", "HSE06 single point with band energies, 4 runs (8 atoms, bands at 5 k-points): from 18 s (12 k-points) to 26 s (75 k-points) on 16 vCPUs (AMD EPYC), summing to 86 s.", "icet and the learned potential PET-MAD, search for a special quasirandom structure, and its relaxation to start DFT from (96 atoms): 34 s on 4 vCPUs (AMD EPYC).", "r²SCAN+SOC single point with band energies, 2 runs (8 atoms, 12 k-points, bands at 5 k-points): 15 to 17 s each on 4 vCPUs (AMD EPYC).", "HSE06 single point with unfolded bands (96 atoms, 1 k-point, bands at 1 k-point): 10 min on 32 vCPUs (AMD EPYC).", "HSE06 single point with unfolded bands, 2 runs (8 atoms, 12 k-points, bands at 2 k-points): 61 to 94 s each on 16 vCPUs (Intel Xeon).", "r²SCAN single point with unfolded bands, 3 runs (bands at 2 k-points): from 3 s (8 atoms, 12 k-points) to 4.0 min (96 atoms, 1 k-point) on 16 vCPUs (Intel Xeon), summing to 4.2 min.", "Together these used 8.4 vCPU-hours.", "Its runs, timed or not, include those on its pure end members."]}}